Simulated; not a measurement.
{"formula": "CdPdBr5", "space_group": "C2/c", "property": "band gap", "method": {"name": "HSE06, without phonons or spin–orbit coupling", "program": "dft", "known_error": "In our tests HSE06 closed several narrow gaps, of up to 0.3 eV, and an optical one of 0.75 eV. A zero can also be false where the real crystal has a lower symmetry."}, "notes": ["The calculation keeps the crystal's symmetry, so it could miss a gap that needs orbitals or charges to order, or atoms to pair."], "caution": "The crystal's structure or ground state is in some doubt; see the notes after the results.", "values": {"band_gap_eV": 0.0}, "structure": {"cell": {"a": 9.822, "b": 8.593, "c": 9.991, "beta": 112.34}, "sites": [["Cd", "4e", 0, 0.0661, 0.25], ["Pd", "4c", 0.25, 0.25, 0], ["Br", "4e", 0, 0.7458, 0.25], ["Br", "8f", 0.0976, 0.3151, 0.1383], ["Br", "8f", 0.2076, 0.0304, 0.5172]], "relaxed_in": "r²SCAN+rVV10", "starting_structure": "a calculated one from the Alexandria database"}, "ground_state": {"method": "r²SCAN+rVV10", "program": "dft", "energy_above_hull_meV_per_atom": 47, "band_gap_eV": 0.0, "magnetic_order": "none"}, "notes_on_the_results": {"notes": ["The valence and conduction bands overlap, by at least 0.15 eV.", "The remaining notes are on the crystal's structure and ground state.", "The ground state's bands, in r²SCAN+rVV10, touch or overlap only slightly, and that functional can close a real gap."]}, "run_times": {"this_property": ["HSE06 single point with band energies (14 atoms, 45 k-points, bands at 8 k-points): 65 s on 16 vCPUs (Intel Xeon).", "HSE06 single point (14 atoms, 45 k-points): 36 s on 16 vCPUs (Intel Xeon).", "Together these used 27 vCPU-minutes."]}}